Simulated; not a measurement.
{"formula": "Ca2Nb2O7", "space_group": "P2_1", "property": "infrared spectrum", "method": {"name": "r²SCAN, from the harmonic vibrations at Γ and the Born charges", "program": "dft", "known_error": "In our tests of r²SCAN on 200 measured infrared and Raman lines of 41 crystals, half of the frequencies were within 1.6% and nine in ten within 7%, soft ones worst, but no intensity was compared with a measurement."}, "notes": ["By symmetry, the optical modes are 65A + 64B, seen in both Raman and infrared spectra.", "Only a few kinds of bond are examined in naming a mode's motion, so it may also stretch others.", "The lines are at their harmonic, transverse frequencies. Stability away from Γ wasn't calculated. Intensities are areas, averaged over directions and for a mole of the formula as it's written. A relative one has the largest as 100. Brackets give the direction of the field that is absorbed. Only the main shares of the kinetic energy are given.", "The remaining notes are on the crystal's structure and ground state.", "In a wide-gap oxide of Ti, V, Nb, Ta, Mo or W, the gap in r²SCAN is typically 0 to 15% below the measured edge of absorption, by our tests."], "caution": "Some of these results are doubtful; see the notes after them.", "structure": {"cell": {"a": 7.677, "b": 5.484, "c": 13.432, "beta": 98.31}, "sites": [["Ca", "2a", 0.1398, 0, 0.0661], ["Ca", "2a", 0.23, 0.4196, 0.4144], ["Ca", "2a", 0.2829, 0.9034, 0.6233], ["Ca", "2a", 0.3581, 0.4278, 0.8982], ["Nb", "2a", 0.0323, 0.4177, 0.616], ["Nb", "2a", 0.0784, 0.9368, 0.823], ["Nb", "2a", 0.4119, 0.4411, 0.1742], ["Nb", "2a", 0.4739, 0.9171, 0.382], ["O", "2a", 0.0163, 0.0981, 0.6807], ["O", "2a", 0.05, 0.6866, 0.52], ["O", "2a", 0.0731, 0.206, 0.9047], ["O", "2a", 0.1171, 0.611, 0.7244], ["O", "2a", 0.1358, 0.716, 0.9269], ["O", "2a", 0.1729, 0.3327, 0.1941], ["O", "2a", 0.2225, 0.9837, 0.3899], ["O", "2a", 0.2716, 0.3151, 0.5873], ["O", "2a", 0.3269, 0.0067, 0.8022], ["O", "2a", 0.3664, 0.7328, 0.1149], ["O", "2a", 0.4128, 0.2374, 0.0617], ["O", "2a", 0.4277, 0.5947, 0.3215], ["O", "2a", 0.4608, 0.6849, 0.5213], ["O", "2a", 0.4964, 0.608, 0.7274]], "relaxed_in": "r²SCAN", "starting_structure": "a calculated one from the Materials Project"}, "values": {"infrared_active_lines": 129, "strongest_line_cm-1": 185, "its_intensity_km_per_mol": 1228, "total_intensity_km_per_mol": 15161, "highest_polar_longitudinal_frequency_cm-1": 889, "lines": [{"frequency_cm-1": 60, "symmetry": "B (⊥ b)", "relative_intensity": 4, "raman_active": true, "kinetic_energy": "Nb 45%, Ca 29%, O 26%"}, {"frequency_cm-1": 70, "symmetry": "A (∥ b)", "relative_intensity": 0, "raman_active": true, "kinetic_energy": "Nb 72%, Ca 16%"}, {"frequency_cm-1": 75, "symmetry": "A (∥ b)", "relative_intensity": 11, "raman_active": true, "kinetic_energy": "Nb 35%, Ca 33%, O 31%"}, {"frequency_cm-1": 82, "symmetry": "B (⊥ b)", "relative_intensity": 2, "raman_active": true, "kinetic_energy": "Nb 72%"}, {"frequency_cm-1": 99, "symmetry": "B (⊥ b)", "relative_intensity": 8, "raman_active": true, "kinetic_energy": "Ca 48%, Nb 33%, O 19%"}, {"frequency_cm-1": 102, "symmetry": "A (∥ b)", "relative_intensity": 0, "raman_active": true, "kinetic_energy": "Nb 72%, Ca 18%"}, {"frequency_cm-1": 107, "symmetry": "A (∥ b)", "relative_intensity": 2, "raman_active": true, "kinetic_energy": "Ca 54%, Nb 34%"}, {"frequency_cm-1": 111, "symmetry": "B (⊥ b)", "relative_intensity": 11, "raman_active": true, "kinetic_energy": "Nb 52%, O 32%, Ca 16%"}, {"frequency_cm-1": 119, "symmetry": "A (∥ b)", "relative_intensity": 0, "raman_active": true, "kinetic_energy": "Nb 40%, Ca 37%, O 23%"}, {"frequency_cm-1": 120, "symmetry": "B (⊥ b)", "relative_intensity": 0, "raman_active": true, "kinetic_energy": "Ca 43%, Nb 31%, O 26%"}, {"frequency_cm-1": 132, "symmetry": "B (⊥ b)", "relative_intensity": 0, "raman_active": true, "kinetic_energy": "O 35%, Nb 35%, Ca 30%"}, {"frequency_cm-1": 134, "symmetry": "A (∥ b)", "relative_intensity": 3, "raman_active": true, "kinetic_energy": "Nb 45%, Ca 30%, O 26%"}, {"frequency_cm-1": 137, "symmetry": "A (∥ b)", "relative_intensity": 0, "raman_active": true, "kinetic_energy": "Nb 68%, O 24%"}, {"frequency_cm-1": 139, "symmetry": "B (⊥ b)", "relative_intensity": 31, "raman_active": true, "kinetic_energy": "Nb 48%, Ca 36%, O 16%"}, {"frequency_cm-1": 145, "symmetry": "A (∥ b)", "relative_intensity": 2, "raman_active": true, "kinetic_energy": "Nb 44%, Ca 29%, O 27%"}, {"frequency_cm-1": 145, "symmetry": "B (⊥ b)", "relative_intensity": 15, "raman_active": true, "kinetic_energy": "Nb 48%, O 32%, Ca 20%"}, {"frequency_cm-1": 150, "symmetry": "A (∥ b)", "relative_intensity": 10, "raman_active": true, "kinetic_energy": "O 51%, Ca 26%, Nb 23%"}, {"frequency_cm-1": 156, "symmetry": "B (⊥ b)", "relative_intensity": 6, "raman_active": true, "kinetic_energy": "Nb 49%, O 26%, Ca 25%"}, {"frequency_cm-1": 156, "symmetry": "A (∥ b)", "relative_intensity": 6, "raman_active": true, "kinetic_energy": "O 39%, Nb 34%, Ca 28%"}, {"frequency_cm-1": 158, "symmetry": "A (∥ b)", "relative_intensity": 5, "raman_active": true, "kinetic_energy": "Ca 43%, Nb 30%, O 26%"}, {"frequency_cm-1": 162, "symmetry": "B (⊥ b)", "relative_intensity": 4, "raman_active": true, "kinetic_energy": "Ca 60%, O 31%"}, {"frequency_cm-1": 164, "symmetry": "A (∥ b)", "relative_intensity": 0, "raman_active": true, "kinetic_energy": "Ca 54%, Nb 25%, O 21%"}, {"frequency_cm-1": 169, "symmetry": "A (∥ b)", "relative_intensity": 0, "raman_active": true, "kinetic_energy": "Ca 59%, O 23%, Nb 18%"}, {"frequency_cm-1": 171, "symmetry": "B (⊥ b)", "relative_intensity": 4, "raman_active": true, "kinetic_energy": "Ca 59%, O 28%"}, {"frequency_cm-1": 178, "symmetry": "B (⊥ b)", "relative_intensity": 14, "raman_active": true, "kinetic_energy": "Ca 57%, Nb 27%, O 16%"}, {"frequency_cm-1": 181, "symmetry": "A (∥ b)", "relative_intensity": 0, "raman_active": true, "kinetic_energy": "Ca 41%, O 39%, Nb 20%"}, {"frequency_cm-1": 182, "symmetry": "B (⊥ b)", "relative_intensity": 10, "raman_active": true, "kinetic_energy": "Ca 59%, O 30%"}, {"frequency_cm-1": 185, "symmetry": "B (⊥ b)", "relative_intensity": 100, "raman_active": true, "kinetic_energy": "O 52%, Ca 36%"}, {"frequency_cm-1": 191, "symmetry": "A (∥ b)", "relative_intensity": 20, "raman_active": true, "kinetic_energy": "Ca 59%, O 37%"}, {"frequency_cm-1": 194, "symmetry": "A (∥ b)", "relative_intensity": 1, "raman_active": true, "kinetic_energy": "Ca 65%, O 25%"}, {"frequency_cm-1": 197, "symmetry": "A (∥ b)", "relative_intensity": 0, "raman_active": true, "kinetic_energy": "Ca 49%, O 28%, Nb 24%"}, {"frequency_cm-1": 198, "symmetry": "A (∥ b)", "relative_intensity": 0, "raman_active": true, "kinetic_energy": "O 45%, Ca 44%"}, {"frequency_cm-1": 198, "symmetry": "B (⊥ b)", "relative_intensity": 9, "raman_active": true, "kinetic_energy": "Ca 49%, O 36%, Nb 15%"}, {"frequency_cm-1": 208, "symmetry": "B (⊥ b)", "relative_intensity": 46, "raman_active": true, "kinetic_energy": "O 59%, Nb 26%"}, {"frequency_cm-1": 208, "symmetry": "B (⊥ b)", "relative_intensity": 2, "raman_active": true, "kinetic_energy": "O 58%, Ca 29%"}, {"frequency_cm-1": 209, "symmetry": "A (∥ b)", "relative_intensity": 0, "raman_active": true, "kinetic_energy": "O 59%, Ca 29%"}, {"frequency_cm-1": 213, "symmetry": "B (⊥ b)", "relative_intensity": 2, "raman_active": true, "kinetic_energy": "Ca 60%, O 29%"}, {"frequency_cm-1": 217, "symmetry": "A (∥ b)", "relative_intensity": 4, "raman_active": true, "kinetic_energy": "O 68%, Nb 16%, Ca 16%"}, {"frequency_cm-1": 221, "symmetry": "B (⊥ b)", "relative_intensity": 2, "raman_active": true, "kinetic_energy": "Ca 58%, O 34%"}, {"frequency_cm-1": 224, "symmetry": "B (⊥ b)", "relative_intensity": 5, "raman_active": true, "kinetic_energy": "O 61%, Ca 34%"}, {"frequency_cm-1": 224, "symmetry": "A (∥ b)", "relative_intensity": 0, "raman_active": true, "kinetic_energy": "O 59%, Ca 33%"}, {"frequency_cm-1": 228, "symmetry": "A (∥ b)", "relative_intensity": 0, "raman_active": true, "kinetic_energy": "O 71%, Ca 15%"}, {"frequency_cm-1": 234, "symmetry": "A (∥ b)", "relative_intensity": 14, "raman_active": true, "kinetic_energy": "O 69%, Ca 23%"}, {"frequency_cm-1": 234, "symmetry": "B (⊥ b)", "relative_intensity": 30, "raman_active": true, "kinetic_energy": "Ca 51%, O 36%"}, {"frequency_cm-1": 236, "symmetry": "B (⊥ b)", "relative_intensity": 14, "raman_active": true, "kinetic_energy": "O 46%, Ca 38%, Nb 16%"}, {"frequency_cm-1": 240, "symmetry": "A (∥ b)", "relative_intensity": 4, "raman_active": true, "kinetic_energy": "O 55%, Ca 34%"}, {"frequency_cm-1": 244, "symmetry": "B (⊥ b)", "relative_intensity": 7, "raman_active": true, "kinetic_energy": "O 57%, Ca 23%, Nb 20%"}, {"frequency_cm-1": 248, "symmetry": "A (∥ b)", "relative_intensity": 0, "raman_active": true, "kinetic_energy": "Ca 52%, O 43%"}, {"frequency_cm-1": 249, "symmetry": "B (⊥ b)", "relative_intensity": 2, "raman_active": true, "kinetic_energy": "O 56%, Ca 28%, Nb 15%"}, {"frequency_cm-1": 253, "symmetry": "A (∥ b)", "relative_intensity": 45, "raman_active": true, "kinetic_energy": "O 63%, Ca 23%"}, {"frequency_cm-1": 255, "symmetry": "B (⊥ b)", "relative_intensity": 5, "raman_active": true, "kinetic_energy": "O 67%, Ca 24%"}, {"frequency_cm-1": 258, "symmetry": "B (⊥ b)", "relative_intensity": 3, "raman_active": true, "kinetic_energy": "O 58%, Ca 27%, Nb 15%"}, {"frequency_cm-1": 259, "symmetry": "A (∥ b)", "relative_intensity": 8, "raman_active": true, "kinetic_energy": "O 76%, Ca 15%"}, {"frequency_cm-1": 264, "symmetry": "A (∥ b)", "relative_intensity": 1, "raman_active": true, "kinetic_energy": "O 48%, Ca 42%"}, {"frequency_cm-1": 265, "symmetry": "A (∥ b)", "relative_intensity": 0, "raman_active": true, "kinetic_energy": "O 50%, Ca 37%"}, {"frequency_cm-1": 267, "symmetry": "B (⊥ b)", "relative_intensity": 16, "raman_active": true, "kinetic_energy": "O 61%, Ca 20%, Nb 19%"}, {"frequency_cm-1": 272, "symmetry": "A (∥ b)", "relative_intensity": 0, "raman_active": true, "kinetic_energy": "O 73%, Ca 17%"}, {"frequency_cm-1": 276, "symmetry": "A (∥ b)", "relative_intensity": 0, "raman_active": true, "kinetic_energy": "O 65%, Ca 20%, Nb 16%"}, {"frequency_cm-1": 276, "symmetry": "B (⊥ b)", "relative_intensity": 9, "raman_active": true, "kinetic_energy": "O 61%, Ca 22%, Nb 16%"}, {"frequency_cm-1": 280, "symmetry": "B (⊥ b)", "relative_intensity": 1, "raman_active": true, "kinetic_energy": "O 71%"}, {"frequency_cm-1": 288, "symmetry": "A (∥ b)", "relative_intensity": 3, "raman_active": true, "kinetic_energy": "O 72%, Ca 17%"}, {"frequency_cm-1": 289, "symmetry": "B (⊥ b)", "relative_intensity": 8, "raman_active": true, "kinetic_energy": "O 71%, Nb 15%"}, {"frequency_cm-1": 291, "symmetry": "A (∥ b)", "relative_intensity": 0, "raman_active": true, "kinetic_energy": "O 55%, Nb 25%, Ca 20%"}, {"frequency_cm-1": 293, "symmetry": "B (⊥ b)", "relative_intensity": 4, "raman_active": true, "kinetic_energy": "O 77%"}, {"frequency_cm-1": 294, "symmetry": "A (∥ b)", "relative_intensity": 16, "raman_active": true, "kinetic_energy": "O 83%"}, {"frequency_cm-1": 304, "symmetry": "B (⊥ b)", "relative_intensity": 0, "raman_active": true, "kinetic_energy": "O 86%"}, {"frequency_cm-1": 310, "symmetry": "A (∥ b)", "relative_intensity": 0, "raman_active": true, "kinetic_energy": "O 75%, Ca 16%"}, {"frequency_cm-1": 313, "symmetry": "B (⊥ b)", "relative_intensity": 5, "raman_active": true, "kinetic_energy": "O 75%, Nb 20%"}, {"frequency_cm-1": 316, "symmetry": "A (∥ b)", "relative_intensity": 3, "raman_active": true, "kinetic_energy": "O 71%, Ca 17%"}, {"frequency_cm-1": 321, "symmetry": "B (⊥ b)", "relative_intensity": 0, "raman_active": true, "kinetic_energy": "O 68%, Ca 17%, Nb 15%"}, {"frequency_cm-1": 328, "symmetry": "B (⊥ b)", "relative_intensity": 1, "raman_active": true, "kinetic_energy": "O 61%, Ca 20%, Nb 20%"}, {"frequency_cm-1": 334, "symmetry": "B (⊥ b)", "relative_intensity": 4, "raman_active": true, "kinetic_energy": "O 75%, Nb 17%"}, {"frequency_cm-1": 336, "symmetry": "A (∥ b)", "relative_intensity": 0, "raman_active": true, "kinetic_energy": "O 82%, Nb 15%"}, {"frequency_cm-1": 344, "symmetry": "A (∥ b)", "relative_intensity": 12, "raman_active": true, "kinetic_energy": "O 83%"}, {"frequency_cm-1": 348, "symmetry": "A (∥ b)", "relative_intensity": 10, "raman_active": true, "kinetic_energy": "O 91%"}, {"frequency_cm-1": 355, "symmetry": "A (∥ b)", "relative_intensity": 0, "raman_active": true, "kinetic_energy": "O 76%"}, {"frequency_cm-1": 355, "symmetry": "B (⊥ b)", "relative_intensity": 57, "raman_active": true, "kinetic_energy": "O 82%"}, {"frequency_cm-1": 359, "symmetry": "B (⊥ b)", "relative_intensity": 8, "raman_active": true, "kinetic_energy": "O 79%, Nb 19%"}, {"frequency_cm-1": 365, "symmetry": "A (∥ b)", "relative_intensity": 0, "raman_active": true, "kinetic_energy": "O 75%, Nb 22%"}, {"frequency_cm-1": 368, "symmetry": "B (⊥ b)", "relative_intensity": 9, "raman_active": true, "kinetic_energy": "O 77%, Nb 16%"}, {"frequency_cm-1": 375, "symmetry": "B (⊥ b)", "relative_intensity": 17, "raman_active": true, "kinetic_energy": "O 79%"}, {"frequency_cm-1": 380, "symmetry": "A (∥ b)", "relative_intensity": 8, "raman_active": true, "kinetic_energy": "O 50%, Nb 48%"}, {"frequency_cm-1": 383, "symmetry": "B (⊥ b)", "relative_intensity": 16, "raman_active": true, "kinetic_energy": "O 80%, Nb 15%"}, {"frequency_cm-1": 384, "symmetry": "A (∥ b)", "relative_intensity": 13, "raman_active": true, "kinetic_energy": "O 80%, Nb 18%"}, {"frequency_cm-1": 389, "symmetry": "A (∥ b)", "relative_intensity": 2, "raman_active": true, "kinetic_energy": "O 82%"}, {"frequency_cm-1": 395, "symmetry": "B (⊥ b)", "relative_intensity": 3, "raman_active": true, "kinetic_energy": "O 75%, Nb 19%"}, {"frequency_cm-1": 407, "symmetry": "B (⊥ b)", "relative_intensity": 2, "raman_active": true, "kinetic_energy": "O 89%"}, {"frequency_cm-1": 407, "symmetry": "A (∥ b)", "relative_intensity": 12, "raman_active": true, "kinetic_energy": "O 82%, Nb 16%"}, {"frequency_cm-1": 409, "symmetry": "A (∥ b)", "relative_intensity": 0, "raman_active": true, "kinetic_energy": "O 93%"}, {"frequency_cm-1": 429, "symmetry": "A (∥ b)", "relative_intensity": 4, "raman_active": true, "kinetic_energy": "O 81%, Nb 16%"}, {"frequency_cm-1": 430, "symmetry": "B (⊥ b)", "relative_intensity": 5, "raman_active": true, "kinetic_energy": "O 93%"}, {"frequency_cm-1": 439, "symmetry": "B (⊥ b)", "relative_intensity": 0, "raman_active": true, "kinetic_energy": "O 80%, Nb 18%"}, {"frequency_cm-1": 445, "symmetry": "A (∥ b)", "relative_intensity": 0, "raman_active": true, "kinetic_energy": "O 92%"}, {"frequency_cm-1": 453, "symmetry": "B (⊥ b)", "relative_intensity": 3, "raman_active": true, "kinetic_energy": "O 89%"}, {"frequency_cm-1": 454, "symmetry": "B (⊥ b)", "relative_intensity": 1, "raman_active": true, "kinetic_energy": "O 80%, Nb 17%"}, {"frequency_cm-1": 457, "symmetry": "A (∥ b)", "relative_intensity": 7, "raman_active": true, "kinetic_energy": "O 81%, Nb 17%"}, {"frequency_cm-1": 459, "symmetry": "A (∥ b)", "relative_intensity": 7, "raman_active": true, "kinetic_energy": "O 80%, Nb 18%"}, {"frequency_cm-1": 475, "symmetry": "B (⊥ b)", "relative_intensity": 2, "raman_active": true, "kinetic_energy": "O 93%"}, {"frequency_cm-1": 490, "symmetry": "B (⊥ b)", "relative_intensity": 3, "raman_active": true, "kinetic_energy": "O 91%", "motion": "stretches Nb–O"}, {"frequency_cm-1": 494, "symmetry": "A (∥ b)", "relative_intensity": 0, "raman_active": true, "kinetic_energy": "O 89%"}, {"frequency_cm-1": 498, "symmetry": "B (⊥ b)", "relative_intensity": 0, "raman_active": true, "kinetic_energy": "O 86%"}, {"frequency_cm-1": 502, "symmetry": "A (∥ b)", "relative_intensity": 0, "raman_active": true, "kinetic_energy": "O 97%", "motion": "stretches Nb–O"}, {"frequency_cm-1": 505, "symmetry": "B (⊥ b)", "relative_intensity": 5, "raman_active": true, "kinetic_energy": "O 77%, Nb 22%"}, {"frequency_cm-1": 527, "symmetry": "B (⊥ b)", "relative_intensity": 6, "raman_active": true, "kinetic_energy": "O 99%", "motion": "stretches Nb–O"}, {"frequency_cm-1": 536, "symmetry": "A (∥ b)", "relative_intensity": 0, "raman_active": true, "kinetic_energy": "O 98%", "motion": "stretches Nb–O"}, {"frequency_cm-1": 540, "symmetry": "B (⊥ b)", "relative_intensity": 73, "raman_active": true, "kinetic_energy": "O 99%", "motion": "stretches Nb–O"}, {"frequency_cm-1": 542, "symmetry": "A (∥ b)", "relative_intensity": 0, "raman_active": true, "kinetic_energy": "O 98%", "motion": "stretches Nb–O"}, {"frequency_cm-1": 553, "symmetry": "B (⊥ b)", "relative_intensity": 68, "raman_active": true, "kinetic_energy": "O 91%", "motion": "stretches Nb–O"}, {"frequency_cm-1": 556, "symmetry": "A (∥ b)", "relative_intensity": 0, "raman_active": true, "kinetic_energy": "O 97%", "motion": "stretches Nb–O"}, {"frequency_cm-1": 560, "symmetry": "B (⊥ b)", "relative_intensity": 74, "raman_active": true, "kinetic_energy": "O 99%", "motion": "stretches Nb–O"}, {"frequency_cm-1": 575, "symmetry": "A (∥ b)", "relative_intensity": 85, "raman_active": true, "kinetic_energy": "O 94%", "motion": "stretches Nb–O"}, {"frequency_cm-1": 605, "symmetry": "A (∥ b)", "relative_intensity": 46, "raman_active": true, "kinetic_energy": "O 91%", "motion": "stretches Nb–O"}, {"frequency_cm-1": 642, "symmetry": "B (⊥ b)", "relative_intensity": 3, "raman_active": true, "kinetic_energy": "O 88%", "motion": "stretches Nb–O"}, {"frequency_cm-1": 643, "symmetry": "A (∥ b)", "relative_intensity": 2, "raman_active": true, "kinetic_energy": "O 88%", "motion": "stretches Nb–O"}, {"frequency_cm-1": 659, "symmetry": "B (⊥ b)", "relative_intensity": 44, "raman_active": true, "kinetic_energy": "O 87%", "motion": "stretches Nb–O"}, {"frequency_cm-1": 675, "symmetry": "A (∥ b)", "relative_intensity": 13, "raman_active": true, "kinetic_energy": "O 86%", "motion": "stretches Nb–O"}, {"frequency_cm-1": 680, "symmetry": "B (⊥ b)", "relative_intensity": 10, "raman_active": true, "kinetic_energy": "O 87%", "motion": "stretches Nb–O"}, {"frequency_cm-1": 685, "symmetry": "A (∥ b)", "relative_intensity": 8, "raman_active": true, "kinetic_energy": "O 86%", "motion": "stretches Nb–O"}, {"frequency_cm-1": 705, "symmetry": "B (⊥ b)", "relative_intensity": 3, "raman_active": true, "kinetic_energy": "O 85%", "motion": "stretches Nb–O"}, {"frequency_cm-1": 721, "symmetry": "A (∥ b)", "relative_intensity": 4, "raman_active": true, "kinetic_energy": "O 88%", "motion": "stretches Nb–O"}, {"frequency_cm-1": 741, "symmetry": "B (⊥ b)", "relative_intensity": 0, "raman_active": true, "kinetic_energy": "O 87%", "motion": "stretches Nb–O"}, {"frequency_cm-1": 792, "symmetry": "B (⊥ b)", "relative_intensity": 21, "raman_active": true, "kinetic_energy": "O 95%", "motion": "stretches Nb–O"}, {"frequency_cm-1": 832, "symmetry": "A (∥ b)", "relative_intensity": 2, "raman_active": true, "kinetic_energy": "O 94%", "motion": "stretches Nb–O"}, {"frequency_cm-1": 837, "symmetry": "A (∥ b)", "relative_intensity": 3, "raman_active": true, "kinetic_energy": "O 91%", "motion": "stretches Nb–O"}, {"frequency_cm-1": 838, "symmetry": "B (⊥ b)", "relative_intensity": 1, "raman_active": true, "kinetic_energy": "O 98%", "motion": "stretches Nb–O"}, {"frequency_cm-1": 856, "symmetry": "A (∥ b)", "relative_intensity": 2, "raman_active": true, "kinetic_energy": "O 93%", "motion": "stretches Nb–O"}, {"frequency_cm-1": 858, "symmetry": "B (⊥ b)", "relative_intensity": 0, "raman_active": true, "kinetic_energy": "O 94%", "motion": "stretches Nb–O"}, {"frequency_cm-1": 874, "symmetry": "B (⊥ b)", "relative_intensity": 1, "raman_active": true, "kinetic_energy": "O 96%", "motion": "stretches Nb–O"}, {"frequency_cm-1": 874, "symmetry": "A (∥ b)", "relative_intensity": 5, "raman_active": true, "kinetic_energy": "O 95%", "motion": "stretches Nb–O"}]}, "ground_state": {"method": "r²SCAN", "program": "dft", "energy_above_hull_meV_per_atom": 0, "magnetic_order": "none"}, "notes_on_the_results": {"notes": ["The second strongest line, at 575 cm⁻¹, is 85% as strong as the strongest, so a small error could make them change places.", "The Born charges, as means over directions and each element's atoms, are 2.51 for Ca, 6.55 for Nb and −2.59 for O. A line's dipole needn't follow from the mean Born charges, since their principal values run from 1.77 to 2.96 for Ca and from −6.09 to −1.06 for O."]}, "run_times": {"this_property": ["r²SCAN DFPT Γ-point phonons, permittivity and Born charges with their ground state (44 atoms, 18 k-points, further k-points of its own for the field's response): 5.0 min on 16 vCPUs (AMD EPYC)."]}}